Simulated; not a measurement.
{"defect": "a regular O atom, as a place where a carrier may trap itself", "place": "1.7 Å into the amorphous SiO₂ from interface 2, Si₃N₄ under SiO₂", "stack": "SiO₂ on Si₃N₄", "series": ["regular sites of one stack as traps, in a stack of SiO₂ on Si₃N₄"], "model": "The clean cell has 264 atoms and is 11.3 × 11.3 Å in the plane. It repeats 14 Å of amorphous Si₃N₄ and 12 Å of amorphous SiO₂, with no vacuum. The two glasses are one small, fully bonded network, of about 2.8 g/cm³ in the nitride and 2.3 in the oxide. 7% of the nitride's atoms are H, which its band edges and permittivity leave out. The cell is one of 48 networks that were annealed by switching bonds under a model of springs, with 11 H atoms on chosen sorts of site. The learned potential PET-MAD relaxed the lowest, and r²SCAN chose among eight for a low energy, a clean gap and a usual density. The cell was aged until 47 anneals and pushes with PET-MAD proposed nothing that r²SCAN put 0.01 eV lower. r²SCAN then relaxed its atoms and its period. A real interface has many local structures, and this is only one.", "method": "Plane-wave PAW DFT in our DFT code, with waves that fade out about a cutoff of 510 eV and end at 561, the one k-point (¼, ¼, ¼) and 0.01 eV of Gaussian smearing. The meta-GGA r²SCAN and the screened hybrid HSE06 each relaxed all the atoms, at a fixed lattice. The learned potential PET-MAD, which knows no charge, relaxed 40 starts near this site and proposed 6 forms. Rough neutral single points, and then the relaxed states' orbitals, suggested which charges could be stable with the Fermi level between about -1.6 and 5.1 eV on HSE06's scale below. No charge past ±4 was tried, nor past ±2 in a cell that differs from the clean one only by an O atom or an added H. r²SCAN relaxed the likeliest forms, and some that were built by rule, with the charge +1 or 0. In each charge that it held, it also relaxed any new form among the lowest two that another learned potential found from those forms and 32 or more distortions. That search had two rounds, whose starts and forms are counted together, repeats included. The second had more and other distortions, and handed up to twice as many forms to r²SCAN. HSE06 relaxed the lowest of them and further starts, with the charge +1 or 0. Each charge's lowest state was then solved again, in every functional, with a free spin and a search for lower electronic states. A charge counts only if it stays at the defect. Its periodic images are removed by this study's own solution of Komsa and Pasquarello's model, with a Gaussian charge and a fitted dipole between layers of calculated permittivity, lined up at the far atoms. As a check, HSE06 relaxed each state again in a cell of twice the area, without that search. A layer's band edges are calculated apart, in the same functional on a k-mesh, and lined up by the potential at its inner atoms. They are the bulk material's, and lack a thin layer's confinement, though a monolayer's are those of the lone sheet. A crystal's have r²SCAN's shift from spin–orbit coupling, which nothing else has, and a glass's lie in the tails of its bands. No energy has vibrations or temperature.", "known_errors": "Against 10 measured levels of dangling bonds at Si and SiC under SiO₂, HSE06 was 0.58 eV off on average (28% of the gap). That failed our check, as it did no better between like cases than predicting no change. On Si its +1/0 levels were on average 0.31 eV too low (28%), and its 0/−1 levels 0.13 eV too high (12%). On SiC those of a C adatom over a second-layer C, which may not be the measured centre, were 2.01 eV too high (62%). Against 46 measured levels of main-group defects in bulk crystals, placed in the middle of such stacks' channels, HSE06 gave a value for 43, and was 0.13 eV off on average (7% of the gap). That missed our marks, but beat predicting no change between like cases. Against 24 measured levels of transition metals placed likewise, HSE06 was 0.18 eV off on average (13% of the gap). That passed our check. Against 9 measured levels in insulators, which are less surely assigned, HSE06 gave a value for 7, and was 0.54 eV off on average (8% of the insulator's calculated gap), mostly too low. That missed our marks, but beat predicting no change between like cases. Against 36 measured valence offsets at insulators, HSE06 was 0.73 eV off on average (36% of their size), mostly too low. That missed our marks, but beat predicting no change between like cases. HSE06's isotropic hyperfine couplings were a median of 22% from 9 measured ones. That missed our marks, but beat predicting no change between like cases. This stack's HSE06 barrier for holes from amorphous Si₃N₄ into amorphous SiO₂, as a mean over its interfaces, is 0.28 eV (11%) under one laboratory's measurement. At the nitride's K centre (a dangling bond on Si with three N behind it), HSE06 had the neutral's spin on that Si, as measured, at 6 of 6 sites, and the measured negative U at 2 of 6 sites (with no value at 1). The mean of its two levels was 1.22 eV too low (27% of the gap). This is no independent check. A 4×4 k-mesh moved r²SCAN's formation energies of seven defects by up to 0.03 eV (about 1%) in a stack on Si that is 12 Å wide, and a Si vacancy's by 0.18 eV (about 5%) in one of 11 Å. The search for forms had one round unless the method says two, and it can miss a lower one, above all in a glass. After one round, a harder search put some charge over 0.1 eV lower in r²SCAN in 18 of 70 random defects, by 0.55 eV on average (19% of those formation energies) and up to 1.3. After two, a third round did so in 8 of 50 others, by 0.47 eV on average (23% of those formation energies) and up to 1.0. A state with fewer than two unpaired electrons had our DFT code's light search for lower electronic states, and its standard one lowered none of 180 such states. In 139 defects, VASP's r²SCAN levels on the same structures differed by 0.02 eV on average (0.8% of the first layer's HSE06 gap).", "notes": ["The clean stack has this site as it stands, so the formation energies are only those of charging or reshaping it.", "None of the other charges that were tried gave HSE06 a deep level in that range. This cell can't show a shallow level.", "The defect may have further levels in its own layer's wider gap, since a charge whose orbital lies in the bands of amorphous Si₃N₄ can't be kept on it here."], "conventions": "Edges, levels and orbitals count from each functional's own valence edge of amorphous Si₃N₄, where that layer comes nearest to the defect. A formation energy has the Fermi level there. Atoms keep their numbers in the clean stack. The near atoms' places count from the defect's centre, with z across the layers. Each is at its periodic image nearest that, so a bond may cross the cell's edge. An IAO charge is an atom's charge in our DFT code's intrinsic atomic orbitals.", "the_site_in_the_clean_stack_in_HSE06": {"atoms": [{"atom": "O231", "bonds_angstrom": ["Si 1.631", "Si 1.680"], "bond_angles_degrees": [125.5], "iao_charge": -0.9}]}, "band_edges_eV": {"HSE06": {"amorphous Si₃N₄": {"valence": 0.0, "conduction": 4.44}, "amorphous SiO₂": {"valence": -2.34, "conduction": 5.13}}, "HISS": {"amorphous Si₃N₄": {"valence": 0.0, "conduction": 5.27}, "amorphous SiO₂": {"valence": -2.55, "conduction": 5.99}}, "TASK": {"amorphous Si₃N₄": {"valence": 0.0, "conduction": 4.51}, "amorphous SiO₂": {"valence": -2.29, "conduction": 6.2}}, "r²SCAN": {"amorphous Si₃N₄": {"valence": 0.0, "conduction": 3.55}, "amorphous SiO₂": {"valence": -2.11, "conduction": 4.25}}}, "lowest held charges as the Fermi level rises through the gap of amorphous Si₃N₄": {"HSE06": ["0"], "HISS": ["0"], "TASK": ["0"], "r²SCAN": ["0"]}, "charge_states": [{"charge": "0", "formation_energy_eV": {"HSE06": 0.0, "HISS": 0.0, "r²SCAN": 0.0}, "in_HSE06": {"net_spin_moment_mu_B": 0, "atoms": [{"atom": "O231", "bonds_angstrom": {"Si153": 1.63, "Si137": 1.679}, "bond_angles_degrees": [125.5], "iao_charge": -0.9, "iao_charge_in_the_clean_stack": -0.9}], "largest_move_of_a_host_atom_angstrom": {"within 5 Å": 0.0, "beyond": 0.0}, "included_correction_for_periodic_images_eV": 0.0, "near_atoms_angstrom": {"O231": [0.0, 0.0, 0.0], "Si153": [1.08, 0.88, 0.84], "Si137": [-0.05, -1.68, -0.07], "O192": [1.9, -0.38, 1.44], "O203": [-1.47, -1.93, -0.75], "O223": [1.21, -2.16, -0.93], "N20": [0.37, 1.9, 2.01], "O238": [2.22, 1.92, 0.26], "O263": [0.05, -2.73, 1.16], "O204": [2.55, -0.09, -1.8], "Si160": [1.69, -1.38, -2.24], "O195": [0.39, -0.82, -3.03], "Si187": [-2.71, -1.07, -1.3], "O218": [-2.09, -0.08, -2.47], "Si116": [-0.71, 0.34, -3.26], "O240": [-0.14, 1.81, -2.84], "O215": [-3.43, -0.29, -0.07]}}, "change of HSE06's formation energy in a cell of twice the area, eV": 0.0}], "charges_tried_and_not_held": {"HSE06": {"+1": "the charge or a change of bonds went elsewhere in the stack"}, "r²SCAN": {"+1": "a hole lay in the stack's own filled states, wholly or in part"}}, "run_times": ["r²SCAN relaxation in our DFT code, 4 runs (264 atoms): 37 to 178 s each on 16 vCPUs (AMD EPYC, Intel Xeon).", "search of the defect's forms with the learned potential PET-MAD, 2 runs (264 atoms): 137 to 338 s each on 16 vCPUs (AMD EPYC, Intel Xeon).", "r²SCAN single point with a search for lower states in our DFT code, 2 runs (264 atoms): 89 to 107 s each on 16 vCPUs (AMD EPYC).", "r²SCAN rough single points on the proposed forms in our DFT code, 2 runs (264 atoms): 55 to 65 s each on 16 vCPUs (AMD EPYC, Intel Xeon).", "relaxations with a learned potential, and not DFT, 2 runs (264 atoms): 7 to 10 s each on one shared H100.", "HSE06 relaxation in our DFT code, 4 runs (264 to 528 atoms): 19 to 28 s each on one H200.", "HSE06 single point with a search for lower states in our DFT code, 2 runs (264 atoms): 27 to 29 s each on one H200.", "HISS single point with a search for lower states in our DFT code, 2 runs (264 atoms): 44 to 62 s each on one H200.", "TASK single point with a search for lower states in our DFT code, 2 runs (264 atoms): 92 to 170 s each on 16 vCPUs (AMD EPYC, Intel Xeon).", "HSE06 relaxation in our DFT code (528 atoms): 490 s on 60 vCPUs (Intel Xeon)."]}